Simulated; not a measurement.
{"formula": "Nb4N5", "space_group": "I4/m", "property": "phonon-limited electrical resistivity", "method": {"name": "Harmonic phonons and their coupling to the electrons by linear response in r²SCAN, without spin–orbit coupling, and then the Boltzmann equation, whose result our own script scales to the converged plasma energy", "program": "dft", "known_error": "In our tests it gave 0.35 to 1.6 times the measured resistivities of 37 compounds, and typically 0.85 times."}, "notes": ["The mesh of phonons stands for a supercell 13 Å wide. The electrons' smearing of 0.4 eV, with which the phonons were calculated, can hide a weak charge-density wave. For the sums over the Fermi surface, the phonons and their coupling were interpolated onto a much denser mesh.", "The resistivity that is given without an axis is the inverse of the conductivity's mean over directions, the mean free path is a mean too, and the plasma energy a root mean square.", "In our tests on 20 superconductors, λ in r²SCAN was typically 1.5 times the value inferred from experiment."], "caution": "Some of these results are doubtful; see the notes after them.", "values": {"resistivity_300K_microohm_cm": 110, "resistivity_by_axis_300K_microohm_cm": {"a": 140, "c": 76}, "resistivity_rise_300K_percent_per_K": 0.36, "resistivity_77K_microohm_cm": 23, "resistivity_of_8nm_wire_along_best_of_three_axes_300K_microohm_cm": 86, "current_weighted_mean_free_path_300K_nm": 2.5, "drude_lifetime_300K_fs": 1.8, "electronic_thermal_conductivity_by_wiedemann_franz_300K_W_per_m_K": 6.7, "plasma_energy_eV": 5.0, "plasma_energy_by_axis_eV": {"a": 2.9, "c": 7.7}, "root_mean_square_fermi_speed_1e6_m_per_s": 0.76, "states_of_both_spins_at_fermi_level_per_eV_per_atom": 0.19, "electron_phonon_coupling_lambda": 2.19, "transport_electron_phonon_coupling": 3.47, "phonon_energy_below_which_half_of_the_transport_coupling_lies_meV": 7.0, "phonon_energy_below_which_half_of_the_resistivity_at_77K_lies_meV": 5.7}, "structure": {"cell": {"a": 6.879, "c": 4.28}, "sites": [["Nb", "8h", 0.1051, 0.2837, 0], ["N", "2a", 0, 0, 0], ["N", "8h", 0.1921, 0.5927, 0]], "relaxed_in": "r²SCAN", "starting_structure": "a measured one from the Crystallography Open Database"}, "ground_state": {"method": "r²SCAN", "program": "dft", "energy_above_hull_meV_per_atom": 26, "magnetic_order": "none"}, "notes_on_the_results": {"notes": ["In μΩ cm, the resistivity is 1207 times the transport coupling, λ_tr, over the square of the plasma energy in eV, times 0.96 for how fully 300 K excites the phonons, and times 0.69 for the rest: the current favours the states that scatter least, and the bands change within kT of the Fermi level. The rise with temperature and the value at 77 K are by Ziman's formula, which at 77 K lay 10 to 80% above the full Boltzmann equation in our tests.", "The mean free path is so short that a real crystal's resistivity would begin to saturate, below the value given. The wire is a square one along c, the best of three directions at right angles, whose walls scatter every electron diffusely. Wires in other directions may differ: in our two tests on cubic metals, they gave up to 7% more in NiAl, and about twice as much in ReO₃.", "The mean free path isn't scaled to the converged plasma energy, and its convergence with the mesh for the Fermi surface wasn't checked. With an eighth of the points on the mesh for the Fermi surface, the resistivity comes out 5% higher, and changes by up to 6% along single directions, and the wire's differs by 10%. That is usually mostly the coarser mesh's own error, and no error bar. The full mesh's density of states is within 3% of the converged one. The phonons' own mesh wasn't refined. The phonons were calculated directly at none of the wavevectors that would double the primitive cell, so an instability there could be missed.", "Its λ is over 1.3, and one so large is often overstated. In our test, three compounds with one got about two to four times the λ that measurements give. The resistivity rises with λ."]}, "run_times": {"this_property": ["r²SCAN single point, 2 runs (9 atoms): 7 s (96 k-points) and 20 s (864 k-points) on 4 vCPUs.", "r²SCAN relaxation, 2 runs (9 atoms, 5 steps): 7 s (360 k-points) and 10 s (864 k-points) on 16 vCPUs (AMD EPYC).", "r²SCAN DFPT electron–phonon coupling with its ground state, Boltzmann resistivity and Eliashberg equations (9 atoms, 9×9×9 k-mesh, 3×3×3 q-mesh, 20×20×20 fine k- and q-mesh): 2.2 h on 60 vCPUs (Intel Xeon).", "Together these used 132 vCPU-hours."]}}